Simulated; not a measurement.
{"formula": "CuAuGa2Se4", "space_group": "I-4", "property": "effective masses", "method": {"name": "r²SCAN without spin–orbit coupling or phonons, as the bare bands' conductivity masses, averaged over each edge's carriers at 300 K", "program": "The DFT code and BoltzTraP2 26.3.1"}, "notes": ["A carrier's mass is the harmonic mean over directions.", "The distance to the next band is the least at one k-point, among the states within 0.1 eV of the edge.", "A density-of-states mass gives the effective density of states at 300 K, and can lie under the conductivity mass where a band isn't parabolic.", "Spin–orbit coupling on its heavy atoms can change the masses markedly.", "The remaining notes are on the crystal's structure and ground state.", "The ground state's two gaps alone don't show whether spin–orbit coupling has inverted the bands.", "r²SCAN puts Cu's and Ag's filled d levels too high, so such a compound's gap is typically 0.6 to 1.1 eV too narrow, and can close."], "caution": "Some of these results are doubtful; see the notes after them.", "values": {"electron_mass_mₑ": 0.047, "electron_masses_by_direction_mₑ": {"in the ab plane": 0.052, "along c": 0.041}, "electron_density_of_states_mass_mₑ": 0.04, "effective_density_of_conduction_states_at_300_K_per_cm3": 2e+17, "conduction_bottom_at": "Γ", "distance_to_the_next_conduction_band_eV": 2.2, "hole_mass_mₑ": 0.63, "hole_masses_by_direction_mₑ": {"in the ab plane": 0.77, "along c": 0.46}, "hole_density_of_states_mass_mₑ": 0.87, "effective_density_of_valence_states_at_300_K_per_cm3": 2e+19, "valence_top_at": "Γ", "distance_to_the_next_valence_band_eV": 0.04}, "structure": {"cell": {"a": 5.749, "c": 11.203}, "sites": [["Cu", "2a", 0, 0, 0], ["Au", "2c", 0, 0.5, 0.25], ["Ga", "2b", 0, 0, 0.5], ["Ga", "2d", 0, 0.5, 0.75], ["Se", "8g", 0.2363, 0.2606, 0.8811]], "relaxed_in": "r²SCAN", "starting_structure": "a calculated one from the Open Quantum Materials Database"}, "ground_state": {"method": "r²SCAN", "program": "dft", "energy_above_hull_meV_per_atom": 50, "magnetic_order": "none"}, "notes_on_the_results": {"notes": ["The gap of these bands, 0.16 eV, is well under HSE06's with spin–orbit coupling, 0.79, so a light band's mass is probably too light."], "on_the_method": {"known_error": "These bands' gap is far from HSE06's, which our tests don't cover, and a light band's mass can then be off by a factor of two or more."}}, "run_times": {"this_property": ["r²SCAN single point with band energies (8 atoms, 128 k-points, bands at 48 k-points): 22 s on 4 vCPUs (AMD EPYC).", "r²SCAN single point with band energies, 5 runs (8 atoms, 128 k-points): from 12 s (bands at 252 k-points) to 25 s (bands at 320 k-points) on 16 vCPUs (AMD EPYC), summing to 91 s.", "BoltzTraP2, band interpolation and Boltzmann transport (8 atoms, 4 bands, 743 irreducible k-points): 27 s on 4 vCPUs (AMD EPYC).", "Together these used 28 vCPU-minutes."]}}